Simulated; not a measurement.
{"formula": "CsNp(PO4)2", "space_group": "P-3", "property": "refractive index and optical absorption", "method": {"name": "r²SCAN by independent particles, moved to HSE06's gap, without excitons, local fields, phonons or spin–orbit coupling", "program": "dft", "known_error": "In our test on PbTe, whose gap spin–orbit coupling nearly closes, this method falsely made it a solar cell of 28% efficiency."}, "notes": ["Spin–orbit coupling, which is left out, splits a partly filled f shell, and may change the gap and this spectrum markedly.", "The onsets share the error of HSE06's gap. We have no test on such magnets, and in our tests on four magnetic dioxides of actinides HSE06 missed the measured gap by 0.3 eV on average.", "The remaining notes are on the crystal's structure and ground state.", "A partly filled 5f shell has several states in r²SCAN, and a calculation can end in one that is up to 0.1 eV per atom above the lowest, with another gap and another ranking of the magnetic orders.", "The ground state's moments on neptunium are the spins alone, without the orbital moments that spin–orbit coupling brings. The real moments on neptunium, and their order, may be quite different, or they may vanish.", "r²SCAN puts the filled 5f levels of neptunium too high and the empty ones too low, so the real gap may be much wider than r²SCAN's, as it was by 1.5 to 2 eV in our tests of three dioxides.", "With spin–orbit coupling a gap in r²SCAN is usually too narrow, so it needn't be nearer the real one than the gap without.", "r²SCAN can choose the wrong magnetic order, or give one to a crystal that really has none."], "caution": "Some of these results are doubtful; see the notes after them.", "values": {"refractive_index_at_long_wavelengths": 1.74, "electronic_permittivity": 3.02, "refractive_index_at_589_nm": 1.79, "refractive_index_at_589_nm_by_polarisation": {"across c": 1.78, "along c": 1.8}, "birefringence_at_long_wavelengths": 0.019, "birefringence_at_589_nm": 0.017, "abbe_number": 18, "onset_of_direct_absorption_at_1_per_μm_eV": 3.12, "onset_above_band_gap_eV": 0.04, "onset_of_direct_absorption_at_10_per_μm_eV": 3.92, "direct_absorption_at_589_nm_per_μm": 0, "efficiency_of_an_ideal_solar_cell_0.5_μm_thick_by_direct_absorption_percent": 1.6}, "structure": {"cell": {"a": 5.152, "c": 9.199}, "sites": [["Cs", "1a", 0, 0, 0], ["Np", "1b", 0, 0, 0.5], ["P", "2d", "1/3", "2/3", 0.2944], ["O", "2d", "1/3", "2/3", 0.1335], ["O", "6g", 0.0807, 0.366, 0.3607]], "relaxed_in": "r²SCAN", "starting_structure": "a calculated one from the Open Quantum Materials Database"}, "ground_state": {"method": "r²SCAN", "program": "dft", "energy_above_hull_meV_per_atom": 12, "magnetic_order": "ferromagnetic", "kind_of_order_is_decided_in_this_method": false}, "notes_on_the_results": {"notes": ["Spin–orbit coupling takes much of r²SCAN's gap, so this spectrum, which lacks it, may be far from the real one.", "Every transition is moved up by 1.80 eV, which makes the least direct gap 3.10 eV, as in HSE06. The band gap in HSE06 is 3.07 eV, and without phonons nothing is absorbed between the two.", "The transition across r²SCAN's least direct gap, at L, is forbidden or nearly so: its Kane energy 2|p|²/m is under 0.01 eV. No transition at that point up to 3.0 eV higher has a mean Kane energy of 1 eV.", "Some polarisation reaches 1 per μm at 3.11 eV, but from 3.58 to 3.86 eV none does, and only at 3.87 eV do they all. By axis, it is first reached at 3.11 eV across c and 3.87 eV along c. In between, the strongest absorption falls back to 0.00 per μm, at 3.29 eV.", "Up to 10 eV, the mean ε₂, smoothed by 0.1 eV, has 6 peaks, of which the lowest in energy and the most prominent are 0.31 at 3.5 eV, 2.2 at 4.1 eV, 2.8 at 5.3 eV and 1.2 at 8.4 eV.", "Sunlight (AM1.5G) offers 1.5 mA/cm² above the band gap of 3.07 eV, of which a film 500 nm thick on a mirror, with no reflection at its front, absorbs 0.6. With only the radiative loss of a perfect absorber with that gap, a film's efficiency would be 1.6%. That is as uncertain as the absorption near the edge.", "The shift exceeds the gap that it corrects, so the strength of the absorption near the edge is uncertain. Where that absorption is strong, the index is uncertain too, even at long wavelengths. In a magnet one shift for all transitions is crude, and those within an ion's own shell, which colour many such crystals, are missing. With Np, spin–orbit coupling could lower the edge by anything from almost nothing to about 1.2 eV, and no value from this spectrum is corrected for that. If p, d or f levels of Np form a band edge, spin–orbit coupling mixes them, which can brighten a weak or forbidden transition, though not one that parity forbids, and can shrink the spread between polarisations. r²SCAN misplaces the f levels of Np, so the transitions from or to them are unreliable.", "A weaker band lies below the main absorption, and the onset at 1 per μm may be either's.", "The remaining notes are on the crystal's structure and ground state.", "The magnetic order is undecided, since the lowest states are too close to rank with confidence."]}, "run_times": {"this_property": ["HSE06 single point with band energies, 2 runs (12 atoms, 36 k-points, bands at 2 k-points, spin-polarised): 87 to 99 s each on 16 vCPUs (Intel Xeon).", "PBEsol+U single point, 2 runs (12 atoms, 18 k-points, spin-polarised): 9 to 10 s each on 4 vCPUs (Intel Xeon).", "PBEsol+U search for the lowest filling of the orbitals (12 atoms, 18 k-points, spin-polarised, light settings): 28 s on 4 vCPUs (Intel Xeon).", "r²SCAN single point with independent-particle optics, 2 runs (12 atoms, 196 k-points, spin-polarised): 22 s (1 k-point for the optics, 29 empty bands) and 2.0 min (55 empty bands, k·p interpolation between the k-points) on 16 vCPUs.", "Together these used 91 vCPU-minutes."]}}